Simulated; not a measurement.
{"formula": "ScHf2In3", "space_group": "P4/mmm", "property": "magnetic ground state among collinear orders", "method": {"name": "r²SCAN", "program": "dft", "known_error": "On metals with no moment on V to Ni or in an f shell in our tests, it told rightly whether a magnet has a net moment or is an antiferromagnet in 4 of 7, gave moments to 7 of 18 that have no magnetic order, and made weak magnets' moments several times too large. Its competing phases and elements may have used any of our builds. Put on one zero, their energies agreed within 0.13 meV per atom in nine of ten, but about one magnetic run in fifty ended in another state."}, "notes": ["The moments are spins alone, and a site's is that within a sphere whose radius is about 0.4 of its atom's shortest bond.", "The values with spin–orbit coupling rest on a further run, with no atom moved and the spins started along c. All the others leave it out.", "r²SCAN can give a metal moments that are too large, or that the real one lacks, and can choose the wrong order."], "caution": "Some of these results are doubtful; see the notes after them.", "structure": {"cell": {"a": 3.123, "c": 13.28}, "sites": [["Sc", "1a", 0, 0, 0], ["Hf", "2g", 0, 0, 0.3355], ["In", "1d", 0.5, 0.5, 0.5], ["In", "2h", 0.5, 0.5, 0.1683]], "relaxed_in": "r²SCAN", "starting_structure": "a calculated one from the Alexandria database"}, "values": {"magnetic_order": "antiferromagnetic", "kind_of_order_is_decided_in_this_method": false, "net_moment_μB_per_formula_unit": 0.0, "site_moments_μB": {"Sc": [0.45, -0.45]}, "with_spin_orbit": {"sizes_of_spin_moments_μB": {"Sc": 0.44}}, "without_it_on_the_same_k_points": {"sizes_of_spin_moments_μB": {"Sc": 0.44}}, "list_of_orders": [{"order": "parallel spins", "energy_meV_per_magnetic_atom": 0}, {"order": "the ground state's order (spins opposed in none of the Sc–Sc pairs at 3.13 Å, none at 4.42 Å and all at 13.26 Å)", "energy_meV_per_magnetic_atom": 0.5}, {"order": "spins opposed in 1/4 of the Sc–Sc pairs at 3.13 Å, half at 4.42 Å and none at 13.26 Å", "energy_meV_per_magnetic_atom": 23}, {"order": "spins opposed in half of the Sc–Sc pairs at 3.13 Å, all at 4.42 Å and none at 13.26 Å (0.3 μB on Sc)", "energy_meV_per_magnetic_atom": 31}]}, "ground_state": {"method": "r²SCAN", "program": "dft", "energy_above_hull_meV_per_atom": 1}, "notes_on_the_results": {"notes": ["By their coarse meshes of k-points, the list's energies can be several meV off.", "The magnetic order is undecided, since the lowest states are too close to rank with confidence. One of them has a net moment of 0.6 μB per formula unit, and the values are for another. Spins are parallel out to 13.25 Å, and opposed in all of the Sc–Sc pairs at 13.28 Å and in all at 13.64 Å. The spins form alternating (001) layers, 13.3 Å apart.", "This is the lowest state found from nine collinear starts. The list's distances and energies, per Sc, are from rougher runs with fewer k-points, on the structure relaxed from parallel spins. With the two compared states relaxed and with the full k-points, this state lies 0.5 meV per Sc below parallel spins. The list leaves out further states, from +31 up."]}}